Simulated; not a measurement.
{"formula": "RbMg2Cd2As3", "space_group": "R-3m", "property": "electric field gradients and quadrupole couplings", "method": {"name": "r²SCAN+rVV10", "program": "dft", "known_error": "In our tests on 74 crystals, 83 quadrupole couplings of various elements lay typically 10% from the measured ones, and within 25% four times in five, though small ones can be far off."}, "notes": ["The gradients are for atoms at rest. Vzz is the tensor's principal value of largest size. A coupling is the size of eQVzz/h, for the isotope's tabulated quadrupole moment Q (Stone, IAEA, INDC(NDS)-0833, 2021). A site's number counts its element's sites in the structure's order."], "caution": "The crystal's structure or ground state is in some doubt; see the notes after the results.", "values": {"sites": {"Rb": {"Vzz_1e21_V_per_m2": -3.23, "asymmetry": 0.0, "isotope": "87Rb", "quadrupole_coupling_size_MHz": 10.4, "highest_NQR_line_MHz": 5.21}, "Mg": {"Vzz_1e21_V_per_m2": -1.55, "asymmetry": 0.0, "isotope": "25Mg", "quadrupole_coupling_size_MHz": 7.44, "highest_NQR_line_MHz": 2.23}, "Cd": {"Vzz_1e21_V_per_m2": 18.0, "asymmetry": 0.0}, "As1": {"Vzz_1e21_V_per_m2": -0.092, "asymmetry": 0.0, "Vzz_axis": "along c", "isotope": "75As", "quadrupole_coupling_size_MHz": 0.689, "highest_NQR_line_MHz": 0.345}, "As2": {"Vzz_1e21_V_per_m2": -5.99, "asymmetry": 0.0, "Vzz_axis": "along c (towards a neighbouring Mg)", "isotope": "75As", "quadrupole_coupling_size_MHz": 45.1, "highest_NQR_line_MHz": 22.5}}}, "structure": {"cell": {"a": 4.438, "c": 36.682}, "sites": [["Rb", "3a", 0, 0, 0], ["Mg", "6c", 0, 0, 0.1974], ["Cd", "6c", 0, 0, 0.4143], ["As", "3b", 0, 0, 0.5], ["As", "6c", 0, 0, 0.2679]], "relaxed_in": "r²SCAN+rVV10", "starting_structure": "a calculated one, made by putting other elements into a structure from the Materials Project or the Crystallography Open Database and relaxing it with the learned potential PET-OMat"}, "ground_state": {"method": "r²SCAN+rVV10", "program": "dft", "energy_above_hull_meV_per_atom": 0, "magnetic_order": "none"}, "notes_on_the_results": {"notes": ["By Löwdin's projections, As1's p orbital along the axis of Vzz holds 1.68 electrons, and the two across it 1.66 each on average; As2's p orbital along the axis of Vzz holds 1.63 electrons, and the two across it 1.55 each on average. These counts move charge from anions to cations, so they compare only between sites with like neighbours, and to about 0.03 electron. In our tests an imbalance of under 0.2 electron followed the gradient poorly.", "The remaining notes are on the crystal's structure and ground state.", "At its size, the gap in r²SCAN+rVV10 is typically 20 to 40% too narrow, by our tests, and can be under half the real one."]}, "run_times": {"this_property": ["r²SCAN+rVV10 single point with electric field gradients (8 atoms, 196 k-points): 16 s on 4 vCPUs (Intel Xeon).", "r²SCAN+rVV10 single point (8 atoms, 196 k-points): 32 s on 4 vCPUs (Intel Xeon).", "Together these used 3.2 vCPU-minutes."]}}